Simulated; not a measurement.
{"formula": "(H3O)(HF)3F", "space_group": "P-1", "property": "effective masses", "method": {"name": "r²SCAN+rVV10 without spin–orbit coupling or phonons, as the bare bands' conductivity masses, averaged over each edge's carriers at 300 K", "program": "The DFT code and BoltzTraP2 26.3.1"}, "notes": ["A carrier's mass is the harmonic mean over directions.", "The distance to the next band is the least at one k-point, among the states within 0.1 eV of the edge.", "Coordinates of k are in the reciprocal axes of the conventional cell.", "The remaining notes are on the crystal's structure and ground state.", "In a crystal of molecules, the gap in r²SCAN+rVV10 was typically 35 to 45% narrower than by G₀W₀ in our tests."], "caution": "Some of these results are doubtful; see the notes after them.", "values": {"electron_mass_mₑ": 0.58, "electron_masses_by_direction_mₑ": {"at 4° from [10−1]": 0.55, "at 12° from [111]": 0.59, "at 6° from [1−11]": 0.62}, "electron_density_of_states_mass_mₑ": 0.58, "effective_density_of_conduction_states_at_300_K_per_cm3": 1.1e+19, "conduction_bottom_at": "Γ", "distance_to_the_next_conduction_band_eV": 3.99, "hole_mass_mₑ": 9.4, "hole_masses_by_direction_mₑ": {"at 6° from [1−11]": 4.4, "at 12° from [111]": 15, "at 25° from [10−1]": 39}, "hole_density_of_states_mass_mₑ": 13, "effective_density_of_valence_states_at_300_K_per_cm3": 1.2e+21, "valence_top_at": "near k = (0.21, −0.42, 0.28)", "distance_to_the_next_valence_band_eV": 0.05}, "structure": {"cell": {"a": 5.374, "b": 6.049, "c": 6.731, "alpha": 101.04, "beta": 114.83, "gamma": 106.97}, "sites": [["O", "2i", 0.1044, 0.1596, 0.3952], ["H", "2i", 0.0737, 0.2713, 0.503], ["H", "2i", 0.0994, 0.9739, 0.74], ["H", "2i", 0.1044, 0.6794, 0.2479], ["H", "2i", 0.2246, 0.2583, 0.3363], ["H", "2i", 0.3774, 0.8117, 0.104], ["H", "2i", 0.4138, 0.3113, 0.1152], ["F", "2i", 0.03, 0.5964, 0.3351], ["F", "2i", 0.1966, 0.8152, 0.1173], ["F", "2i", 0.3849, 0.1792, 0.9118], ["F", "2i", 0.4288, 0.4046, 0.2618]], "relaxed_in": "r²SCAN+rVV10", "starting_structure": "a calculated one from the Materials Project"}, "ground_state": {"method": "r²SCAN+rVV10", "program": "dft", "energy_above_hull_meV_per_atom": 0, "magnetic_order": "none"}, "notes_on_the_results": {"on_the_method": {"known_error": "We have no test on crystals of molecules or on bands as narrow as its holes', whose masses depend strongly on the functional, and whose real carriers often hop as small polarons."}}, "run_times": {"this_property": ["r²SCAN+rVV10 single point with band energies, 6 runs (22 atoms, 64 k-points): from 5 s (bands at 1 k-point) to 15 s (bands at 320 k-points) on 16 vCPUs (AMD EPYC), summing to 64 s.", "BoltzTraP2, band interpolation and Boltzmann transport (22 atoms, 8 bands, 673 irreducible k-points): 15 s on 4 vCPUs (AMD EPYC).", "Together these used 18 vCPU-minutes."]}}